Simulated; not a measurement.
{"material": "amorphous Y₂O₃", "defect": "Yb in place of Y", "method": "These results are calculated by density functional theory, in the hybrid HSE06 unless a key names another functional. The film is modelled by 6 periodic cells, with no surface, which were chosen from 12 for a low energy and a wide gap. First the learned potential PET-MAD-S 1.6 quenched them from the melt at about 600 K/ps, with springs to keep hot anions from pairing. r²SCAN then aged each by keeping whichever of over 100 local disturbances lowered it, and r²SCAN+rVV10 relaxed it to zero stress. Plain r²SCAN then relaxed its atoms once more. Each site is a random Y atom of a cell. The film only relaxes about the defect, and isn't melted or annealed with it, so an impurity that was there during growth may be bonded otherwise. Our plane-wave PAW DFT code relaxed each charge at fixed volume and spin, first in r²SCAN (500 eV) from distorted starts and from the neighbouring charges' structures, and then in HSE06 (450 eV) from the best of those, at the k-point (¼, ¼, ¼), with Γ too for the band edges. Spin–orbit coupling and zero-point motion are left out. Charged cells have Kumagai and Oba's correction, and vertical levels that of Gake et al., both in our own code, with the film's dielectric constants from perturbation theory in r²SCAN, at Γ in one to three of its cells.", "known_error": "In our tests, mostly on vacancies, H and main-group guests in oxides and nitrides, a site's thermodynamic level in HSE06 moved by 0.05 eV in VASP at the same structures (root mean square), by 0.2 in a cell four times as large, and by 0.2 with 60% more starts, which moved a mean of six sites by 0.1. Most hardly moved, and a few by 1 eV or more. Those starts moved HSE06's vertical levels by 0.4 eV, and formation energies in both HSE06 and r²SCAN by 0.2, apart from two sites in Si₃N₄. Where we compared them, HSE06's gaps of such cells lay from about 1.5 eV under measured ones (SiO₂ and AlN) to about 1 over (Nb₂O₅), so whether a level near an edge is in a real film's gap isn't settled.", "check_against_measurements": "In HSE06, eleven vertical levels in amorphous oxides were 0.9 eV from measured absorption, photoemission and detrapping energies (root mean square), which misses our bar of 0.6, though an absorption also has the attraction that these leave out. The error in a change was 1.2 eV, against 2.1 for predicting none. HSE06's thermodynamic levels in two silicate glasses failed against redox potentials in melts: under 80% of pairs were in order, and changes were worse than predicting none. A melt compensates each charge and these cells don't, and the errors follow the defect's charge, by about 1 eV for each unit.", "warnings": ["Where a relaxed state has an unpaired hole on the film's anions, its spin was only tried parallel to the 4f shell's."], "definitions": "A level is the Fermi level at which two relaxed charges are equal in energy, whatever barrier lies between them. A vertical level keeps the atoms of its first charge, and has no attraction between electron and hole. Each method's edges are its own highest filled and lowest empty levels of the same cell with nothing added. They can be tail states, and they and the film's own traps can lie on the miscoordinated atoms that a fast quench leaves. U is the level at which a charge gains an electron less that at which it loses one. It is given only at sites where every carrier is on or beside the defect, and the spin on the Yb changes in both steps with no bond between anions made or broken, so its mean needn't be the difference of the mean levels. A carrier counts as spread if under about half of it lies in a sphere of 15 atoms' volume. So small a cell can't hold a shallow, hydrogen-like state. A state with no unpaired electron is spin-restricted. Each method has its own state of each charge, which is the lowest that it found, except that one with a spread carrier has to be 0.7 eV lower to count, and one with a carrier trapped elsewhere 0.5 eV. Charges that weren't tried can be lower, as the film itself can trap further carriers. A bond is any contact within 0.45 Å of the covalent radii's sum that no third atom bridges at over 80°. Formation energies have the Fermi level at the method's own valence edge, and exchange atoms with fcc Yb and hcp Y. They leave out what the glass itself gained, where undoing the defect shows a gain. If the Yb held all the change, its formal valence would be the charge plus 3. An atom's spin or share is that in its Voronoi cell.", "charges_tried": ["+1", "0", "−1"], "site": "5 of 6", "place_angstrom": [5.09, 10.95, 1.5], "bonds_of_the_Y_that_was_there_in_r2scan": "O at 2.23, O at 2.25, O at 2.27, O at 2.28, O at 2.29, O at 2.42 Å", "the_host_cells_atoms_by_number_of_bonds_in_r2scan": {"O": {"3": 5, "4": 52, "5": 5, "6": 1}, "Y": {"5": 7, "6": 26, "7": 9}}, "structure_before_relaxing_made_from_the_r2scan_host": {"lattice_angstrom": [[11.606, -0.071, -0.115], [-0.07, 11.748, 0.019], [-0.113, 0.019, 11.492]], "positions_angstrom": {"O1": [10.02, 11.46, 0.29], "O2": [5.83, 6.68, 4.53], "O3": [5.12, 6.99, 0.14], "O4": [5.86, 2.16, 5.34], "O5": [7.75, 8.79, 0.05], "O6": [5.95, 8.96, 6.65], "O7": [10.16, 11.5, 8.87], "O8": [7.33, 9.49, 8.81], "O9": [3.07, 3.75, 8.38], "O10": [5.1, 6.6, 9.06], "O11": [9.35, 2.87, 2.49], "O12": [8.07, 8.99, 4.51], "O13": [7.64, 5.45, 11.16], "O14": [9.3, 3.18, 8.11], "O15": [1.24, 4.76, 2.59], "O16": [7.51, 0.63, 9.1], "O17": [7.93, 6.79, 2.24], "O18": [1.16, 11.25, 11.47], "O19": [6.03, 9.17, 2.44], "O20": [0.23, 3.73, 6.17], "O21": [3.71, 4.1, 11.32], "O22": [0.75, 6.33, 7.71], "O23": [4.55, 1.02, 8.85], "O24": [3.56, 6.6, 2.32], "O25": [1.36, 7.39, 4.32], "O26": [1.28, 2.33, 0.4], "O27": [5.48, 4.69, 6.63], "O28": [10.47, 6.17, 4.54], "O29": [8.05, 6.95, 6.63], "O30": [3.5, 7.1, 6.79], "O31": [1.9, 6.81, 10.3], "O32": [2.93, 2.12, 5.91], "O33": [4.46, 9.83, 8.83], "O34": [0.55, 2.98, 9.22], "O35": [1.55, 0.53, 8.9], "O36": [5.76, 4.65, 2.21], "O37": [11.71, 2.28, 3.41], "O38": [7.71, 11.38, 6.36], "O39": [3.32, 11.13, 2.91], "O40": [9.93, 2.49, 11.21], "O41": [8.01, 4.54, 4.17], "O42": [1.34, 8.44, 1.75], "O43": [7.36, 2.76, 0.34], "O44": [10.38, 8.77, 10.64], "O45": [3.64, 4.59, 4.29], "O46": [10.52, 8.72, 7.36], "O47": [6.99, 11.58, 0.38], "O48": [9.33, 1.84, 5.33], "O49": [1.23, 9.65, 5.9], "O50": [4.47, 11.13, 6.07], "O51": [4.02, 9.57, 11.51], "O52": [10.23, 5.37, 1.35], "O53": [5.89, 11.7, 3.49], "O54": [3.1, 2.28, 2.96], "O55": [11.45, 0.51, 6.31], "O56": [3.75, 8.88, 4.64], "O57": [10.14, 8.36, 1.98], "O58": [1.7, 9.36, 8.74], "O59": [6.21, 3.4, 9.33], "O60": [-1.37, 5.92, 9.82], "O61": [0.49, 11.15, 2.89], "O62": [3.98, 0.79, 0.1], "O63": [8.89, 11.62, 3.09], "Y64": [11.05, 4.48, 8.16], "Y65": [1.29, 2.04, 7.31], "Y66": [5.9, 6.76, 6.98], "Y67": [10.87, 0.44, 4.15], "Y68": [3.0, 7.7, 0.5], "Y69": [3.5, 4.34, 1.99], "Y70": [5.75, 9.66, 4.62], "Y71": [9.14, 1.1, 7.5], "Y72": [5.92, 11.11, 7.82], "Y73": [2.93, 10.94, 10.0], "Y74": [8.73, 1.19, 1.16], "Y75": [2.66, 2.59, 10.25], "Y76": [8.31, 9.07, 6.86], "Y77": [11.31, 3.44, 1.38], "Y78": [1.81, 3.44, 4.46], "Y79": [5.71, 8.55, 10.22], "Y80": [5.97, 1.46, 10.52], "Y81": [1.9, 9.57, 3.72], "Y82": [8.55, 10.51, 10.28], "Y83": [10.03, 3.69, 4.56], "Y84": [9.22, 7.06, 0.11], "Y85": [4.16, 0.9, 4.5], "Y86": [3.44, 6.72, 4.57], "Y87": [11.41, 0.99, 10.36], "Y88": [11.44, 9.84, 0.88], "Y89": [5.53, 5.09, 10.64], "Y90": [0.03, 6.72, 2.7], "Y91": [8.31, 6.74, 4.47], "Y92": [8.25, 9.46, 2.32], "Y93": [2.88, 5.96, 8.52], "Y94": [5.84, 4.29, 4.56], "Y95": [0.21, 10.6, 7.73], "Y96": [4.86, 2.85, 7.46], "Y97": [8.44, 3.7, 10.05], "Y98": [0.1, 7.53, 6.05], "Y99": [5.78, 7.0, 2.2], "Y100": [7.98, 4.49, 1.81], "Y101": [2.11, 0.73, 1.7], "Y102": [7.55, 0.89, 4.58], "Y103": [3.33, 9.3, 6.91], "Y104": [0.04, 7.68, 9.42], "Yb105": [5.09, 10.95, 1.5]}}, "gap_in_hse06_ev": 5.01, "gap_in_r2scan_ev": 3.98, "levels": [{"charges": "+1/0", "above_valence_edge_in_hse06_ev": 0.62, "below_conduction_edge_in_hse06_ev": 4.39, "above_valence_edge_in_r2scan_ev": -0.01, "notes_on_hse06": ["Here a carrier lies mainly on the film's atoms beyond the defect's first neighbours at charge +1, in a trap that the film has anyway or that the defect made."]}, {"charges": "0/−1", "above_valence_edge_in_hse06_ev": 4.45, "below_conduction_edge_in_hse06_ev": 0.56, "above_valence_edge_in_r2scan_ev": 3.12}], "vertical_levels": [{"from_charge": "0", "to_charge": "−1", "above_valence_edge_in_hse06_ev": 5.57, "below_conduction_edge_in_hse06_ev": -0.56, "notes_on_hse06": ["Here it lies within the conduction band."]}, {"from_charge": "−1", "to_charge": "0", "above_valence_edge_in_hse06_ev": 3.24, "below_conduction_edge_in_hse06_ev": 1.77}], "states_in_hse06": [{"charge": "+1", "unpaired_electrons": 2, "carriers": "some trapped elsewhere in the film", "lowest_of_the_charges_tried_at_fermi_levels": "below 0.62 eV", "formation_energy_in_r2scan_ev": 1.05, "correction_included_in_hse06_ev": 0.16, "bonds_of_the_added_Yb": "O at 2.19, O at 2.23, O at 2.24, O at 2.24, O at 2.27, O at 2.41 Å", "atoms_with_most_spin": [{"atom": "Yb105", "spin": 0.98}, {"atom": "O8", "spin": 0.48, "from_the_added_atom_angstrom": 5.2, "bonds": "Y at 2.27, Y at 2.35, Y at 2.40, Y at 2.42 Å"}, {"atom": "O6", "spin": 0.47, "from_the_added_atom_angstrom": 5.7, "bonds": "Y at 2.29, Y at 2.31, Y at 2.33, Y at 2.40, Y at 2.82 Å"}], "other_minima": [{"uncorrected_energy_over_this_in_hse06_ev": 0.07, "unpaired_electrons": 2}, {"uncorrected_energy_over_this_in_hse06_ev": 0.59, "unpaired_electrons": 2, "carriers": "on or beside the defect"}], "unpaired_electrons_tried_in_either_method": [2], "starts": {"HSE06": 4, "r²SCAN": 8}, "largest_force_ev_per_angstrom": 0.041, "relaxed_positions_of_atoms_that_moved_over_0.15_angstrom": {"O6": [6.08, 9.02, 6.78], "O8": [7.24, 9.37, 8.65], "Y76": [8.41, 9.1, 6.72]}}, {"charge": "0", "unpaired_electrons": 1, "carriers": "on or beside the defect", "lowest_of_the_charges_tried_at_fermi_levels": "above 0.62 eV and below 4.45 eV", "formation_energy_in_r2scan_ev": 1.04, "bonds_of_the_added_Yb": "O at 2.19, O at 2.23, O at 2.25, O at 2.26, O at 2.26, O at 2.42 Å", "atoms_with_most_spin": [{"atom": "Yb105", "spin": 0.98}], "unpaired_electrons_tried_in_either_method": [1], "starts": {"HSE06": 1, "r²SCAN": 9}, "largest_force_ev_per_angstrom": 0.037}, {"charge": "−1", "unpaired_electrons": 0, "carriers": "on or beside the defect", "lowest_of_the_charges_tried_at_fermi_levels": "above 4.45 eV", "formation_energy_in_r2scan_ev": 4.16, "correction_included_in_hse06_ev": 0.06, "bonds_of_the_added_Yb": "O at 2.29, O at 2.35, O at 2.35, O at 2.39, O at 2.40, O at 2.62 Å", "unpaired_electrons_tried_in_either_method": [0], "starts": {"HSE06": 1, "r²SCAN": 9}, "largest_force_ev_per_angstrom": 0.033, "relaxed_positions_of_atoms_that_moved_over_0.15_angstrom": {"O62": [3.9, 0.9, -0.02]}}]}